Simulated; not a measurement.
{"formula": "Ba4Ag3Ge20", "space_group": "Pm-3n", "property": "the elastic constants, and the bulk, shear and Young's moduli, in a hybrid", "method": {"name": "small strains in a hybrid, starting from the crystal as relaxed in r²SCANh", "program": "dft", "run_in": "r²SCANh", "as_run": ["The DFT code strained the relaxed crystal in r²SCANh. Its stresses are corrected for a coarse k-mesh by runs of r²SCAN. r²SCAN has next to no gap there, so that correction is rough. With unscreened exchange a metal's shear constants may be further off. In our tests of HSE06 on six metals, a third fewer k-points along each axis of the coarse mesh moved the bulk modulus by up to 1% and the shear modulus by up to 17%."], "by_quantity": ["elastic constant C₁₁, elastic constant C₁₂, elastic constant C₁₃, elastic constant C₃₃, elastic constant C₄₄, elastic constant C₆₆, isotropic Poisson's ratio, isotropic shear modulus, isotropic Young's modulus: r²SCANh; perhaps far from converged in the k-mesh"], "in_general": "The crystal is strained slightly along each independent direction, in the hybrid that relaxed it and its own magnetic order. Each cell's atoms are relaxed on a coarse k-mesh, and r²SCAN's change of stress on a fine one corrects for that, except in a magnetic or correlated insulator, or where a strain nearly closes r²SCAN's gap. The moduli are Hill's means at 0 K. The DFT code relaxes the crystal and each strained cell's atoms, and gives the stresses. Our own scripts combine them and fit the constants.", "caveats": ["A hybrid's shear constants of a metal may be far from converged on this k-mesh, and any instability may be the mesh's. In one test in PBE0, C₁₁ − C₁₂ ran from −29 to +86 GPa over five meshes.", "Those differ slightly, which adds to the error of any difference between the runs, and can by itself fail a check."]}, "caution": "Some of these results are doubtful; see the notes after them.", "structure": {"cell": {"a": 10.861}, "sites": [["Ba", "2a", 0, 0, 0], ["Ba", "6c", 0.25, 0, 0.5], ["Ag", "6d", 0.25, 0.5, 0], ["Ge", "16i", 0.1834, 0.1834, 0.1834], ["Ge", "24k", 0, 0.1153, 0.3061]], "relaxed_in": "r²SCANh", "starting_structure": "a calculated one from the Materials Project"}, "values": {"bulk_modulus_in_GPa": 62, "shear_modulus_in_GPa": 27, "Young's_modulus_in_GPa": 71}, "notes_on_the_results": {"notes": ["The DFT code strained the relaxed crystal in r²SCANh. Its stresses are corrected for a coarse k-mesh by runs of r²SCAN. r²SCAN has next to no gap there, so that correction is rough. With unscreened exchange a metal's shear constants may be further off. In our tests of HSE06 on six metals, a third fewer k-points along each axis of the coarse mesh moved the bulk modulus by up to 1% and the shear modulus by up to 17%.", "Elastic constants in GPa (atoms relaxed under strains of about 2%): C₁₁ = 90.3, C₁₂ = 48.0, C₄₄ = 31.6.", "A polycrystal, by Hill's mean: bulk modulus 62.1 GPa, shear modulus 26.9 GPa, Young's modulus 70.5 GPa, Poisson's ratio 0.31.", "A strain moves atoms by up to 0.10 Å, so a constant may depend on the strain's size.", "Held at r²SCANh's lattice and not its own, and with its atoms relaxed, r²SCAN gives a bulk modulus of 62.0 GPa and a shear modulus of 27.1 GPa."]}, "run_times": {"this_calculation": ["r²SCAN relaxation in a fixed cell for the elastic constants, 3 runs (54 atoms, 6×6×6 k-mesh): from 7.5 min (3 steps) to 39 min (6 steps) on 16 vCPUs, summing to 77 min.", "r²SCANh relaxation in a fixed cell for the elastic constants, 2 runs (54 atoms, 4 k-points, 7 steps): 37 to 48 min each on 32 vCPUs (Intel Xeon).", "r²SCAN single point for the elastic constants, 2 runs (54 atoms, 4 k-points): 43 to 44 s each on 4 vCPUs (AMD EPYC).", "r²SCAN single point for the elastic constants, 2 runs (54 atoms, 6×6×6 k-mesh): 5.7 to 9.1 min each on 16 vCPUs (Intel Xeon).", "Together these used 70 vCPU-hours."]}}